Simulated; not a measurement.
{"formula": "La2Pd4Ga3Al", "space_group": "P-4m2", "property": "Bader charges", "method": {"name": "r²SCAN, with Bader's analysis of the density", "program": "our DFT code", "known_error": "In our tests on over 100 crystals, our DFT code's and VASP's mean charges of an element differed by 0.01 e in the median, and by about 0.3 e at most, in perchlorates, where our DFT code's match a calculation with all the electrons."}, "notes": ["Sites are numbered by element in the order of the structure's list, and are given only where an element's atoms differ by 0.05 e or more.", "A Bader charge is not an oxidation state: in a salt it's usually smaller, and in an alloy it also counts how the atoms share the space.", "Our own script averages the atoms' charges, and gives any maximum of the density on a bond between two like atoms of a non-metal or metalloid to those atoms.", "Electrons between the atoms, as in an electride, count as an atom's unless the density has a maximum there."], "values": {"mean_charges_e": {"La": 1.59, "Pd": -1.23, "Ga": 0.13, "Al": 1.33}, "charges_of_unlike_sites_e": {"Pd1": -0.79, "Pd2": -0.79, "Pd3": -1.67, "Ga1": 0.09, "Ga2": 0.16}, "mean_basin_volumes_Å3": {"La": 22.1, "Pd": 23.3, "Ga": 16.1, "Al": 10.5}}, "structure": {"cell": {"a": 4.399, "c": 10.138}, "sites": [["La", "2g", 0, 0.5, 0.2484], ["Pd", "1a", 0, 0, 0], ["Pd", "1b", 0.5, 0.5, 0], ["Pd", "2g", 0, 0.5, 0.6283], ["Ga", "1c", 0.5, 0.5, 0.5], ["Ga", "2g", 0, 0.5, 0.876], ["Al", "1d", 0, 0, 0.5]], "relaxed_in": "r²SCAN", "starting_structure": "a calculated one from the Alexandria database"}, "ground_state": {"method": "r²SCAN", "program": "our DFT code", "energy_above_hull_meV_per_atom": 11, "magnetic_order": "none"}, "run_times": {"this_property": ["Our DFT code, r²SCAN single point with Bader charges (10 atoms, 432 k-points): 44 s on 4 vCPUs (AMD EPYC)."]}}